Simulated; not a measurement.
{"formula": "Y4ScS7", "space_group": "Cm", "property": "orbital make-up of the electronic states", "method": {"name": "r²SCAN, with Löwdin's projections of the states", "program": "our DFT code", "known_error": "In our tests on 61 crystals, our DFT code and VASP agreed within 0.05 eV on a centre and 1 point on a share nine times in ten, but another choice of orbitals often changes a share by 10 to 60% of itself, and typically moves a centre by 0.1 eV, or by 0.3 for an early metal's d and 0.7 for a metal's p."}, "notes": ["Our DFT code projects the states on free atoms' orbitals, made orthogonal by Löwdin's method, and our own script averages over energy, so counts and shares are approximate.", "A shell's centre is the mean energy of the middle 80% of its filled states, over all its element's atoms, and its marks are the means around their 10% and 90% points. Its count includes its share of the bonds, so a formally empty shell has one too.", "Energies are from the Fermi level, and states are counted down to −17 eV. A shell may have gaps between its marks, so its centre is a mean and needn't be a level. Weight in a distant band can pull a mark far out, and the centre too.", "Densities of states are of both spins, and are converged to about 5%, except beside narrow peaks and in dips. Those at the Fermi level are averaged over about 0.1 eV, so beside a steep edge they take in its tail.", "The rest of the states lies in shells that aren't named, such as most elements' outer s, or in no orbital, as between the atoms. Most metals' empty p shells aren't projected on, so their neighbours' counts and shares take in part of that weight.", "The d shells of Y and Sc are wide enough to take in part of the neighbours' states, so their weight in the filled states and at the Fermi level can be too high."], "values": {"filled_shells": {"Y 4d": {"electrons_per_atom": 1.8, "centre_eV": null, "lower_mark_eV": null, "upper_mark_eV": -2.2}, "Sc 3d": {"electrons_per_atom": 1.7, "centre_eV": null, "lower_mark_eV": null, "upper_mark_eV": -0.5}, "S 3p": {"electrons_per_atom": 4.8, "centre_eV": -4.4, "lower_mark_eV": -5.9, "upper_mark_eV": -3.1}}, "states_at_the_fermi_level_per_eV_per_atom": 0.12, "mean_states_per_eV_per_atom_in_ranges_from_the_fermi_level": {"−1.5 to 0 eV": 0.056, "−0.3 to 0 eV": 0.11, "0 to 0.3 eV": 0.24, "0 to 1.5 eV": 0.56}, "shares_at_the_fermi_level_percent": {"Y 4d": 59, "Sc 3d": 26, "S 3p": 10, "the rest": 6}, "states_at_the_fermi_level_per_eV_per_atom_of_its_element": {"Y 4d": 0.21, "Sc 3d": 0.37, "S 3p": 0.02}}, "structure": {"cell": {"a": 12.637, "b": 3.774, "c": 11.493, "beta": 104.86}, "sites": [["Y", "2a", 0, 0, 0], ["Y", "2a", 0.113, 0, 0.4312], ["Y", "2a", 0.3025, 0, 0.1943], ["Y", "2a", 0.6985, 0, 0.8061], ["Sc", "2a", 0.8904, 0, 0.5804], ["S", "2a", 0.0372, 0, 0.7807], ["S", "2a", 0.2697, 0, 0.6483], ["S", "2a", 0.3393, 0, 0.9496], ["S", "2a", 0.4977, 0, 0.5102], ["S", "2a", 0.66, 0, 0.0546], ["S", "2a", 0.7462, 0, 0.3635], ["S", "2a", 0.9624, 0, 0.2188]], "relaxed_in": "r²SCAN", "starting_structure": "a calculated one from the Alexandria database"}, "ground_state": {"method": "r²SCAN", "program": "our DFT code", "energy_above_hull_meV_per_atom": 9, "magnetic_order": "none"}, "notes_on_the_results": {"notes": ["Part of Y 4d lies far down, among the s bands, which pull its lower mark down to −13.5 eV, and can pull its centre too, which comes out at −5.42 eV, so neither is given as a value.", "Part of Sc 3d lies far down, among the s bands, which pull its lower mark down to −10.2 eV, and can pull its centre too, which comes out at −4.25 eV, so neither is given as a value.", "Within 1.5 eV of the Fermi level the density of states, per eV and atom and averaged over about 0.1 eV, is highest (0.92) at +1.45 eV. Unaveraged, it is under 0.002, as in a gap or a very light band, from about −2.19 to −1.04 eV.", "The remaining notes are on the crystal's structure and ground state.", "The ground state's Fermi level lies about 1.1 eV above a gap of about 1.1 eV, with 1 electron between them for every 12 atoms."]}, "run_times": {"this_property": ["Our DFT code, r²SCAN single point with density of states (12 atoms, 400 k-points, 1,944-point k-mesh for the density of states): 1.8 min on 16 vCPUs (AMD EPYC)."]}}